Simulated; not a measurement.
{"formula": "Sr2CuOsO6", "space_group": "I4/m", "property": "surface energy and work function", "of": {"face": "(0 0 1)", "terminations": ["CuOsO4, with O at 1.94 Å beneath it as cut", "O, with 2 Sr at 0.21 Å beneath it as cut"]}, "method": {"name": "r²SCAN on a slab", "program": "dft", "known_error": "In our r²SCAN tests on four faces of Fe and Ni, work functions were 0.25 to 1.0 eV too low, and Fe's mean surface energy matched measurement; other magnets' are untested."}, "notes": ["The slab was started in the crystal's magnetic order, and no other was tried at the face.", "The surface stress is rough: in our test on one face of a metal, it went from 0.8 to 1.9 N/m with the mesh and the thickness.", "The moments are sizes, for each element's outermost atoms, however deep those lie. Each is within a sphere whose radius is about 0.4 of its atom's shortest bond, so a change in that bond at the face changes the value by that alone.", "The cut breaks 28.0 Sr–O (2.60 to 3.16 Å), 3.5 Cu–O (2.36 Å) and 3.5 Os–O (1.94 Å) bonds per nm², for the two new faces together.", "The slab's two sides differ, so its energy and stress are their means, and any pair of numbers is in the order of the terminations.", "The slab is bare and stoichiometric. A learned potential (PET-OMat) chose its cut and starting positions, from which r²SCAN relaxed it, with its middle held. A reconstruction may have been missed, and no other thickness was tried.", "The values leave out spin–orbit coupling.", "The remaining notes are on the crystal's structure and ground state.", "r²SCAN binds monovalent Cu in oxides too weakly against divalent Cu and the metal, by about 0.1 eV for each Cu atom in our test against measurement. So it makes Cu₂O unstable against CuO and Cu, though the real one is stable.", "Without a U, r²SCAN can turn an insulating oxide or halide with moments into a metal.", "The magnetic orders were compared without spin–orbit coupling, which is strong on Os, and can change which is lowest.", "r²SCAN can give a metal moments that are too large, or that the real one lacks, and can choose the wrong order."], "structure": {"cell": {"a": 5.342, "c": 8.599}, "sites": [["Sr", "4d", 0, 0.5, 0.25], ["Cu", "2a", 0, 0, 0], ["Os", "2b", 0, 0, 0.5], ["O", "4e", 0, 0, 0.2742], ["O", "8h", 0.1979, 0.3098, 0]], "relaxed_in": "r²SCAN", "starting_structure": "a calculated one from the Materials Project", "slab": {"atoms": 30, "thickness_A": 12.9, "surface_cell": {"a": 5.34, "b": 5.34, "gamma": 90.0}}}, "values": {"mean_surface_energy_J_per_m2": 1.03, "work_function_eV": [5.31, 2.76], "mean_tensile_surface_stress_averaged_over_directions_N_per_m": 1.3, "outer_atoms_move_out_from_slab_middle_A": [{"Cu": 0.15, "Os": -0.03, "O": {"least": -0.26, "greatest": 0.56}}, {"O": -0.1}], "moment_within_spheres_of_topmost_atoms_μB": [{"Cu": 0.02, "Os": 0.3}, {"Cu": 0.7, "Os": 0.97}], "their_moment_within_spheres_in_the_crystal_μB": [{"Cu": 0.58, "Os": 0.82}, {"Cu": 0.58, "Os": 0.82}]}, "ground_state": {"method": "r²SCAN", "program": "dft", "energy_above_hull_meV_per_atom": 14, "magnetic_order": "ferrimagnetic"}, "run_times": {"this_property": ["The learned potential PET-OMat, first guess at the structure, which DFT may not use (10 atoms): 9 s on 4 vCPUs (Intel Xeon).", "The learned potential PET-OMat, screening and relaxations of candidate slabs, 3 runs (at most 96 atoms): from 1.9 min (1 face) to 5.9 min (12 faces) on 16 vCPUs (AMD EPYC), summing to 10 min.", "r²SCAN relaxation in a fixed cell, 4 runs (spin-polarised, cell with vacuum, 7 steps): from 1.7 min (40 atoms, 35 k-points) to 4.3 min (60 atoms, 28 k-points) on 16 vCPUs, summing to 13 min.", "r²SCAN single point, 8 runs (spin-polarised): from 84 s (10 atoms, 1,936 k-points) to 5.0 min (30 atoms, 121 k-points, cell with vacuum) on 16 vCPUs, summing to 25 min.", "Together these used 13 vCPU-hours.", "These runs were for 4 cuts of its faces together."]}}